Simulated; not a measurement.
{"formula": "HfNb3O6", "space_group": "R-3", "property": "Seebeck coefficient against doping and temperature", "of": {"carriers": "holes"}, "method": {"name": "Boltzmann equation at a constant relaxation time, on HSE06's bands with spin–orbit coupling, as our own script fitted them to its levels and r²SCAN's", "program": "The DFT code and BoltzTraP2 26.3.1"}, "notes": ["BoltzTraP2 interpolated the bands from 67 k-points that symmetry leaves distinct, and misses further points near the edges by about 1 meV.", "Each mass is that of one parabolic band with as many holes and the same conductivity or Seebeck coefficient.", "The values without an axis are for grains of all orientations side by side.", "While one sign of carrier conducts, the coefficient depends on how the relaxation time changes with energy, and not on its length. The second set of values has scattering in proportion to the density of states, which in doped crystals missed measurements by more, nearly always falling short, and sometimes had the wrong sign.", "The highest power factor is sought among the dopings of 10¹⁷ to 10²¹ per cm³ that give the coefficient the carriers' own sign, and leave the Fermi level within 0.5 eV of the gap.", "Doping only moves the Fermi level in the static crystal's bands, which is crude at 10²¹ per cm³. Phonon drag and polarons are left out, and whether the crystal can be so doped or so heated isn't calculated.", "The remaining notes are on the crystal's structure and ground state.", "The gap in r²SCAN is typically 20 to 30% too narrow, by our tests."], "caution": "Some of these results are doubtful; see the notes after them.", "structure": {"cell": {"a": 8.152, "c": 14.552}, "sites": [["Hf", "6c", 0, 0, 0.2246], ["Nb", "18f", 0.0212, 0.2101, 0.4226], ["O", "18f", 0.0223, 0.2041, 0.6726], ["O", "18f", 0.0818, 0.5043, 0.8306]], "relaxed_in": "r²SCAN", "starting_structure": "a guess, made by putting other elements into another crystal's structure, and relaxing or resizing it with learned potentials"}, "values": {"net_doping_per_cm3": [1e+18, 1e+19, 1e+20, 1e+21], "seebeck_coefficient_microvolt_per_K": {"300 K": [632, 435, 241, 81], "600 K": [711, 512, 315, 126], "900 K": [746, 548, 349, 152]}, "seebeck_coefficient_with_scattering_by_density_of_states_microvolt_per_K": {"300 K": [583, 385, 195, 34], "600 K": [660, 461, 264, 77], "900 K": [701, 502, 304, 109]}, "seebeck_coefficient_by_axis_microvolt_per_K": {"a": {"300 K": [632, 434, 242, 86], "600 K": [714, 516, 319, 130], "900 K": [748, 550, 352, 154]}, "c": {"300 K": [633, 435, 239, 48], "600 K": [688, 490, 291, 93], "900 K": [728, 530, 332, 139]}}, "conductivity_over_relaxation_time_1e18_per_ohm_m_s": {"300 K": [0.01, 0.1, 1.0, 9.1], "600 K": [0.0086, 0.086, 0.85, 7.3], "900 K": [0.0067, 0.067, 0.66, 5.7]}, "conductivity_over_relaxation_time_by_axis_1e18_per_ohm_m_s": {"a": {"300 K": [0.013, 0.13, 1.3, 12], "600 K": [0.011, 0.11, 1.1, 9.7], "900 K": [0.0089, 0.088, 0.87, 7.6]}, "c": {"300 K": [0.0046, 0.046, 0.46, 3.7], "600 K": [0.0035, 0.035, 0.35, 2.6], "900 K": [0.0025, 0.025, 0.24, 1.9]}}, "fermi_level_below_the_valence_band_top_eV": {"300 K": [-0.13, -0.07, 0.0, 0.11], "600 K": [-0.31, -0.19, -0.07, 0.08], "900 K": [-0.52, -0.34, -0.16, 0.04]}, "conductivity_mass_in_electron_masses": {"300 K": [2.8, 2.8, 2.8, 3.1], "600 K": [3.3, 3.3, 3.3, 3.8], "900 K": [4.2, 4.2, 4.3, 4.9]}, "seebeck_mass_in_electron_masses": {"300 K": [2.9, 2.9, 2.9, 2.8], "600 K": [2.7, 2.7, 2.7, 2.4], "900 K": [2.4, 2.4, 2.3, 2.1]}, "highest_power_factor_over_relaxation_time_1e10_W_per_m_K2_s": {"300 K": 7.4, "600 K": 13, "900 K": 14}, "doping_at_that_power_factor_per_cm3": {"300 K": 4e+20, "600 K": 5e+20, "900 K": 6e+20}, "seebeck_coefficient_at_that_power_factor_microvolt_per_K": {"300 K": 145, "600 K": 178, "900 K": 192}, "gap_of_these_bands_eV": 2.0}, "ground_state": {"method": "r²SCAN", "program": "dft", "energy_above_hull_meV_per_atom": 0, "magnetic_order": "none"}, "notes_on_the_results": {"notes": ["The bands are r²SCAN's, corrected by a fit to HSE06's own levels at 36 k-points. Near the edges the fit misses a point that is left out of it by about 4 meV, on average.", "The bands have a gap of 2.00 eV, against a gap of 1.27 eV in r²SCAN with spin–orbit coupling.", "Within 0.3 eV of their top, the valence bands have maxima at Γ (one valley)."], "on_the_method": {"known_error": "In our only tests with gaps over 1 eV in r²SCAN, on three oxides and TiCoSb, whose gaps reach 2.2 eV, it fell short of all 14 measured coefficients, typically by a third."}}, "run_times": {"this_property": ["r²SCAN+SOC single point with band energies, 5 runs (20 atoms, 50 k-points): from 14 s (bands at 4 k-points) to 35 s (bands at 45 k-points) on 16 vCPUs (AMD EPYC), summing to 2.1 min.", "Gaussian-process model of a hybrid's correction to the bands, 3 runs: 1 to 2 s each on 4 vCPUs, summing to 4 s.", "HSE06+SOC single point with band energies, 5 runs (20 atoms, 3×3×3 k-mesh, bands at 6 k-points, light settings): 97 s to 2.1 min each on 32 vCPUs (AMD EPYC), summing to 9.4 min.", "BoltzTraP2, band interpolation and Boltzmann transport (20 atoms, 12 bands, 67 irreducible k-points): 4 s on 4 vCPUs (Intel Xeon).", "BoltzTraP2, band interpolation and search for valleys (20 atoms, 12 bands, 67 irreducible k-points): 2 s on 4 vCPUs (Intel Xeon).", "Together these used 5.6 vCPU-hours."]}}